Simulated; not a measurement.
{"formula": "C13H8CuN7S", "space_group": "P2_1/m", "property": "effective masses", "method": {"name": "r²SCAN+rVV10 without spin–orbit coupling or phonons, as the bare bands' conductivity masses, averaged over each edge's carriers at 300 K", "program": "The DFT code and BoltzTraP2 26.3.1"}, "notes": ["The layers lie in the ab plane.", "A carrier's mass is the harmonic mean over directions.", "The distance to the next band is the least at one k-point, among the states within 0.1 eV of the edge.", "A density-of-states mass gives the effective density of states at 300 K, and can lie under the conductivity mass where a band isn't parabolic.", "Spin–orbit coupling splits a degenerate valence top, and can make the holes' density-of-states mass lighter.", "Values are capped at 50 mₑ. A heavier mass is only rough, and the interpolation's noise can make it far too light.", "Coordinates of k are in the reciprocal axes of the conventional cell.", "The remaining notes are on the crystal's structure and ground state.", "r²SCAN+rVV10 puts Cu's and Ag's filled d levels too high, so such a compound's gap is typically 0.6 to 1.1 eV too narrow, and can close."], "caution": "Some of these results are doubtful; see the notes after them.", "values": {"electron_mass_mₑ": 26, "electron_masses_by_direction_mₑ": {"along b": 17, "along c": 23, "normal to the bc plane": "over 50"}, "electron_mass_within_layers_mₑ": 28, "electron_density_of_states_mass_mₑ": 15, "effective_density_of_conduction_states_at_300_K_per_cm3": 1.4e+21, "conduction_bottom_at": "zone-boundary point k = (0, 0, 0.5)", "distance_to_the_next_conduction_band_eV": 0.0, "hole_mass_mₑ": 1.7, "hole_masses_by_direction_mₑ": {"along a": 0.62, "normal to the ab plane": 9.2, "along b": "over 50"}, "hole_mass_within_layers_mₑ": 1.2, "hole_density_of_states_mass_mₑ": 4.5, "effective_density_of_valence_states_at_300_K_per_cm3": 2.4e+20, "valence_top_at": "zone-boundary point k = (0.5, 0.5, −0.5)", "distance_to_the_next_valence_band_eV": 0.0}, "structure": {"cell": {"a": 5.85, "b": 17.302, "c": 6.442, "beta": 105.61}, "sites": [["Cu", "2e", 0.0247, 0.25, 0.4538], ["C", "2e", 0.5755, 0.25, 0.6147], ["C", "4f", 0.0094, 0.038, 0.6731], ["C", "4f", 0.0179, 0.0801, 0.8719], ["C", "4f", 0.1751, 0.6512, 0.906], ["C", "4f", 0.189, 0.6111, 0.094], ["C", "4f", 0.2269, 0.1298, 0.2184], ["C", "4f", 0.2293, 0.0887, 0.0347], ["N", "2e", 0.7376, 0.25, 0.5397], ["N", "4f", 0.029, 0.1622, 0.2479], ["N", "4f", 0.2008, 0.534, 0.4771], ["N", "4f", 0.2107, 0.0047, 0.6534], ["H", "4f", 0.3324, 0.6767, 0.8758], ["H", "4f", 0.3579, 0.6039, 0.2126], ["H", "4f", 0.3879, 0.1372, 0.348], ["H", "4f", 0.3928, 0.0631, 0.02], ["S", "2e", 0.3566, 0.25, 0.7287]], "relaxed_in": "r²SCAN+rVV10", "starting_structure": "a measured one from the Crystallography Open Database"}, "ground_state": {"method": "r²SCAN+rVV10", "program": "dft", "energy_above_hull_meV_per_atom": 315, "magnetic_order": "none"}, "notes_on_the_results": {"notes": ["Electrons, whose edge lies at the zone-boundary point k = (0, 0, 0.5): 16.9 mₑ along b, 22.6 along c and 93 normal to the bc plane, with a harmonic mean of 26.3. Within the layers the mass runs from 16.9 mₑ along b to 76 along a, with a harmonic mean of 27.6, or 25.2 with the heavier counted as 50. Their density-of-states mass, with all bands and valleys, is 14.9 mₑ. At the edge's own wavevector, the next band lies 0.03 eV higher. Among the states within 0.1 eV of the edge, that vertical distance falls to zero.", "Holes, whose edge lies at the zone-boundary point k = (0.5, 0.5, −0.5): 0.62 mₑ along a, 9.21 normal to the ab plane and 190 along b, with a harmonic mean of 1.74. Within the layers the mass runs from 0.62 mₑ along a to 190 along b, with a harmonic mean of 1.24, or 1.23 with the heavier counted as 50. Their density-of-states mass, with all bands and valleys, is 4.52 mₑ. Two bands meet at the edge, to within 5 meV.", "HSE06 puts the conduction bottom at zone-boundary point k = (0.5, 0, −0.5), so the electrons' masses may differ from these.", "HSE06 puts the valence top at zone-boundary point k = (0.5, 0, −0.5), so the holes' masses may differ from these.", "The gap of these bands, 0.47 eV, is well under HSE06's with spin–orbit coupling, 1.35, so their edges may be other states than the real ones, or have other shapes.", "A check of the slopes at some points suggests that the interpolation makes the electrons about 8% too heavy.", "The remaining notes are on the crystal's structure and ground state.", "Its volume ends 7% smaller and its cell's b ends 7% shorter than in the measured structure from which it began. The calculation leaves out thermal and zero-point expansion."], "on_the_method": {"known_error": "We have no test on bands as narrow as its electrons', whose masses depend strongly on the functional, and whose real carriers often hop as small polarons."}}, "run_times": {"this_property": ["r²SCAN+rVV10 single point with band energies, 7 runs (60 atoms, 40 k-points): from 21 s (bands at 33 k-points) to 2.0 min (bands at 320 k-points) on 16 vCPUs (AMD EPYC), summing to 6.5 min.", "BoltzTraP2, band interpolation and Boltzmann transport (60 atoms, 8 bands, 520 irreducible k-points): 10 s on 4 vCPUs (AMD EPYC).", "Together these used 1.7 vCPU-hours."]}}